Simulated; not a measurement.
{"formula": "YZr2Cu4Si4", "space_group": "Immm", "property": "relaxed structure and formation energy", "method": {"name": "r²SCAN", "program": "dft", "known_error": "On alloys and other crystals with few anions or none in our tests, it missed measured formation enthalpies by 0.05 eV per atom and volumes by 1.5% on average. Its competing phases and elements may have used any of our builds. Put on one zero, their energies agreed within 0.13 meV per atom in nine of ten, but about one magnetic run in fifty ended in another state."}, "notes": ["A learned potential took the relaxation's first steps, and DFT finished it. No distortion of lower symmetry was looked for, except any that an order of spins or orbitals brings, so the crystal may be unstable against one.", "The hull is built from a list of measured and predicted phases of these elements, in the same method. Most of those were relaxed by a learned potential and then loosely by DFT, which in a few left the potential's cell as it was.", "In our tests the cohesive energies of 22 transition metals missed by 0.4 eV per atom on average, and a compound carries its elements' errors in proportion.", "The states at the Fermi level are averaged over about 0.1 eV.", "A label such as Si1 counts that element's sites, in the structure's order.", "The formation energy is relative to hcp Y (ferromagnetic in r²SCAN, unlike the real metal; the moments lower that metal by about 40 meV per Y atom), ω-Zr (lower in r²SCAN than its usual form), fcc Cu and diamond Si.", "Our list of phases has no other structure of this formula, so none was compared."], "values": {"formation_energy_eV_per_atom": -0.633, "energy_above_hull_meV_per_atom": 42, "cohesive_energy_eV_per_atom": 5.16, "band_gap_eV": 0.0, "states_at_fermi_level_per_eV_per_atom": 0.41, "unenhanced_sommerfeld_coefficient_mJ_per_K2_per_mol_of_atoms": 0.97, "density_g_per_cm3": 6.23, "volume_Å3_per_atom": 15.45, "magnetic_order": "none", "dimensions_of_bonding": 3, "is_polar": false, "nearest_neighbours_Å": {"Si–Si": 2.38, "Cu–Si": 2.4, "Zr–Si": 2.83, "Y–Si": 2.86}, "neighbours": {"Y": "6 Si (4 at 2.86 and 2 at 2.90 Å), 8 Cu at 3.25 Å and 4 Zr at 3.65 Å", "Zr": "6 Si (4 at 2.83 and 2 at 2.85 Å), 6 Cu (4 at 2.89 and 2 at 2.96 Å), 1 Zr at 3.29 Å and 2 Y at 3.65 Å [2 more Si at 3.49 Å]", "Cu": "4 Si (1 at 2.40, 2 at 2.43 and 1 at 2.47 Å), 1 Cu at 2.50 Å, 3 Zr (2 at 2.89 and 1 at 2.96 Å) and 2 Y at 3.25 Å [2 more Cu at 2.96 Å]", "Si1": "1 Si at 2.38 Å, 2 Cu at 2.40 Å, 4 Zr at 2.83 Å and 2 Y at 2.86 Å", "Si2": "6 Cu (4 at 2.43 and 2 at 2.47 Å), 2 Zr at 2.85 Å and 1 Y at 2.90 Å"}, "shortest_distances_of_other_pairs_Å": {"Y–Y": 3.95}, "lowest_mixture_of_other_formulas": [{"formula": "ZrCuSi", "space_group": "Pnma", "share_of_atoms": 0.545, "formation_energy_eV_per_atom": -0.709, "structure_is_from": "the Materials Project"}, {"formula": "YCu2Si2", "space_group": "I4/mmm", "share_of_atoms": 0.455, "formation_energy_eV_per_atom": -0.632, "structure_is_from": "the Materials Project"}], "energy_above_that_mixture_meV_per_atom": 42}, "structure": {"cell": {"a": 3.954, "b": 6.523, "c": 13.18}, "sites": [["Y", "2a", 0, 0, 0], ["Zr", "4j", 0.5, 0, 0.3752], ["Cu", "8l", 0, 0.3081, 0.3285], ["Si", "4h", 0, 0.1827, 0.5], ["Si", "4i", 0, 0, 0.2199]], "relaxed_in": "r²SCAN", "before_relaxation": {"source": "a calculated one from the Open Quantum Materials Database", "space_group": "Immm", "cell": {"a": 3.961, "b": 6.533, "c": 13.224}, "sites": [["Y", "2a", 0, 0, 0], ["Zr", "4j", 0.5, 0, 0.3755], ["Cu", "8l", 0, 0.3081, 0.3292], ["Si", "4h", 0, 0.1827, 0.5], ["Si", "4i", 0, 0, 0.2199]]}}, "notes_on_the_results": {"notes": ["No lower state came from starting with parallel or opposed spins."]}, "run_times": {"relaxation_and_ground_state": ["The learned potential PET-MAD, first guess at the structure, which DFT may not use (11 atoms): 12 s on 4 vCPUs (AMD EPYC).", "r²SCAN single point, 8 runs (11 atoms): from 12 s (192 k-points, light settings) to 29 s (192 k-points, spin-polarised, light settings) on 4 vCPUs (AMD EPYC), summing to 2.6 min.", "r²SCAN single point, 4 runs (22 atoms, spin-polarised, light settings): from 10 s (96 k-points) to 24 s (144 k-points) on 16 vCPUs (AMD EPYC), summing to 70 s.", "r²SCAN relaxation (11 atoms, 240 k-points, 5 steps): 11 s on 16 vCPUs (AMD EPYC).", "r²SCAN single point with band energies (11 atoms, 240 k-points, bands at 210 k-points): 9 s on 16 vCPUs (AMD EPYC).", "Together these used 35 vCPU-minutes."]}}